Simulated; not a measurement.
{"formula": "MnIrTe4", "space_group": "P2/m", "property": "Mössbauer parameters", "of": {"nucleus": "193Ir"}, "method": {"name": "r²SCAN+rVV10", "program": "dft", "known_error": "These runs use the DFT code's usual PAW data, as the ground state did."}, "notes": ["The hyperfine field rests on the calculated magnetic order, leaves out its orbital and dipolar parts, which can be as large, and isn't given as a value. It has hardly been tested at this nucleus, and may be several times off.", "Spin–orbit coupling is left out, which can move the gradients at and beside Ir and Te. In our tests it moved some heavy elements' by next to nothing, and Bi's in Bi₂Se₃ by over half.", "The gradients are those of the magnetic state, whose order, uneven filling of the orbitals or slight distortion can give a site a gradient or an asymmetry that the structure's symmetry forbids.", "Where the asymmetry is near 1, the signs and Vzz's axis say little.", "The remaining notes are on the crystal's structure and ground state.", "r²SCAN+rVV10 can give a metal moments that are too large, or that the real one lacks, and can choose the wrong order."], "structure": {"cell": {"a": 5.558, "b": 3.984, "c": 6.875, "beta": 90.74}, "sites": [["Mn", "1a", 0, 0, 0], ["Ir", "1f", 0, 0.5, 0.5], ["Te", "2m", 0.2536, 0, 0.3483], ["Te", "2n", 0.2519, 0.5, 0.8306]], "relaxed_in": "r²SCAN+rVV10", "starting_structure": "a calculated one from the Alexandria database"}, "values": {"sites": {"Ir": {"isomer_shift_mm_per_s": -0.7, "quadrupole_splitting_mm_per_s": 1.28, "Vzz_1e21_V_per_m2": 7.24, "asymmetry": 0.98, "contact_hyperfine_field_T": null}}}, "ground_state": {"method": "r²SCAN+rVV10", "program": "dft", "energy_above_hull_meV_per_atom": 40, "magnetic_order": "antiferromagnetic"}, "notes_on_the_results": {"notes": ["The parameters are for atoms at rest. Velocities are for the γ ray of 73 keV. The splitting has the sign of eQVzz, for the ground level's tabulated quadrupole moment Q of +751 mb (Stone, IAEA, INDC(NDS)-0833, 2021).", "At Ir the asymmetry is so near 1 that the quadrupole splitting and Vzz have no sign.", "At Ir the calculation gives a contact hyperfine field of size 48.6 T.", "By Löwdin's projections in the DFT code, Ir's d orbitals hold 8.12 electrons, and dxy + dx²−y² − (dxz + dyz)/2 − dz² is +0.02, with z along the axis of Vzz. These counts move charge from anions to cations, so they compare only between sites with like neighbours, and to about 0.03 electron. A positive imbalance makes Vzz more positive, but uneven p orbitals, which aren't counted, often outweigh it.", "The isomer shift is against Ir metal, from the density at the nucleus by a straight line that is fitted to the measured shifts of 7 sites. So few sites make the known error itself unsure, and five of them are complex ions, which we calculated in salts of our own choice."]}, "run_times": {"this_property": ["r²SCAN+rVV10 single point with electric field gradients (12 atoms, 616 k-points, spin-polarised): 78 s on 16 vCPUs (Intel Xeon).", "r²SCAN+rVV10 single point with electric field gradients on a coarser k-mesh as a check (12 atoms, 294 k-points, spin-polarised): 30 s on 16 vCPUs (Intel Xeon).", "r²SCAN+rVV10 single point (12 atoms, 294 k-points, spin-polarised): 61 s on 16 vCPUs (AMD EPYC).", "Together these used 45 vCPU-minutes."]}}